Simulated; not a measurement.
{"formula": "Y8Sn3BiTe4", "space_group": "R-3m", "property": "relaxed structure and formation energy", "method": {"name": "r²SCAN+rVV10", "program": "dft"}, "notes": ["A learned potential took the relaxation's first steps, and DFT finished it. No distortion of lower symmetry was looked for, except any that an order of spins or orbitals brings, so the crystal may be unstable against one.", "The values with spin–orbit coupling rest on a further run, with no atom moved. All the others leave it out.", "The hull is built from a list of measured and predicted phases of these elements, in the same method. Most of those were relaxed by a learned potential and then loosely by DFT, which in a few left the potential's cell as it was.", "In our tests the cohesive energies of 22 transition metals missed by 0.4 eV per atom on average, and a compound carries its elements' errors in proportion.", "Without spin–orbit coupling, which lowers free atoms of Tl, Pb, Bi and Po, the cohesive energy is too high.", "The states at the Fermi level are averaged over about 0.1 eV.", "A label such as Y1 counts that element's sites, in the structure's order.", "Our list of phases has no other structure of this formula, so none was compared."], "structure": {"cell": {"a": 8.781, "c": 21.518}, "sites": [["Y", "6c", 0, 0, 0.2452], ["Y", "18h", 0.1637, 0.8363, 0.0878], ["Sn", "9d", 0.5, 0, 0.5], ["Bi", "3b", 0, 0, 0.5], ["Te", "3a", 0, 0, 0], ["Te", "9e", 0.5, 0, 0]], "relaxed_in": "r²SCAN+rVV10", "before_relaxation": {"source": "a calculated one from the Alexandria database", "space_group": "R-3m", "cell": {"a": 8.824, "c": 21.61}, "sites": [["Y", "6c", 0, 0, 0.2456], ["Y", "18h", 0.1637, 0.8363, 0.0873], ["Sn", "9d", 0.5, 0, 0.5], ["Bi", "3b", 0, 0, 0.5], ["Te", "3a", 0, 0, 0], ["Te", "9e", 0.5, 0, 0]]}}, "values": {"formation_energy_eV_per_atom": -1.326, "energy_above_hull_meV_per_atom": 2, "cohesive_energy_eV_per_atom": 4.93, "band_gap_eV": 0.0, "states_at_fermi_level_per_eV_per_atom": 0.18, "unenhanced_sommerfeld_coefficient_mJ_per_K2_per_mol_of_atoms": 0.44, "density_g_per_cm3": 6.19, "volume_Å3_per_atom": 29.93, "magnetic_order": "none", "formation_energy_with_spin_orbit_eV_per_atom": -1.322, "band_gap_with_spin_orbit_eV": 0.0, "states_at_fermi_level_with_spin_orbit_per_eV_per_atom": 0.2, "dimensions_of_bonding": 3, "is_polar": false, "nearest_neighbours_Å": {"Y–Sn": 3.03, "Y–Bi": 3.09, "Y–Te": 3.13}, "neighbours": {"Y1": "3 Sn at 3.05 Å and 3 Te at 3.17 Å", "Y2": "2 Sn at 3.03 Å, 1 Bi at 3.09 Å and 3 Te (1 at 3.13 and 2 at 3.18 Å)", "Sn": "6 Y (4 at 3.03 and 2 at 3.05 Å) [octahedron]", "Bi": "6 Y at 3.09 Å [octahedron]", "Te1": "6 Y at 3.13 Å [TeY₆ octahedron]", "Te2": "6 Y (2 at 3.17 and 4 at 3.18 Å) [TeY₆ octahedron]"}, "lowest_mixture_of_other_formulas": [{"formula": "Y2SnTe", "space_group": "I4_1/amd", "share_of_atoms": 0.55, "formation_energy_eV_per_atom": -1.3, "structure_is_from": "Alexandria"}, {"formula": "Y3SnTe2", "space_group": "C2/c", "share_of_atoms": 0.3, "formation_energy_eV_per_atom": -1.426, "structure_is_from": "Alexandria"}, {"formula": "Y6Bi5Te", "space_group": "C2/m", "share_of_atoms": 0.15, "formation_energy_eV_per_atom": -1.234, "structure_is_from": "Alexandria"}], "energy_above_that_mixture_meV_per_atom": 2}, "notes_on_the_results": {"notes": ["Through its 3 Te, each Y shares edges with 3 Y, and corners with 9 Y (Y–Te–Y 87 to 180°). That count leaves out Sn and Bi.", "The formation energy is relative to hcp Y (ferromagnetic in r²SCAN+rVV10, unlike the real metal; the moments lower that metal by about 40 meV per Y atom), grey Sn, rhombohedral Bi and trigonal Te.", "The relaxed crystal is itself among the listed phases, one from Alexandria.", "No lower state came from starting with parallel spins."], "on_the_method": {"known_error": "On compounds with a large volume per atom in our tests, it missed measured formation enthalpies by 0.06 eV per atom and volumes by 1.7% on average. Its competing phases and elements may have used any of our builds. Put on one zero, their energies agreed within 0.13 meV per atom in nine of ten, but about one magnetic run in fifty ended in another state."}}, "run_times": {"relaxation_and_ground_state": ["The learned potential PET-MAD, first guess at the structure, which DFT may not use (16 atoms): 15 s on 4 vCPUs (AMD EPYC).", "r²SCAN+rVV10 single point, 2 runs (16 atoms): 10 s (4×4×4 k-mesh, light settings) and 17 s (3×3×3 k-mesh, spin-polarised) on 4 vCPUs (AMD EPYC).", "r²SCAN+rVV10 single point, 3 runs (16 atoms): from 9 s (4×4×4 k-mesh, spin-polarised, light settings) to 23 s (8×8×8 k-mesh) on 16 vCPUs (AMD EPYC), summing to 49 s.", "r²SCAN+rVV10 relaxation (16 atoms, 108 k-points, 4 steps): 18 s on 16 vCPUs (AMD EPYC).", "r²SCAN+rVV10 single point with band energies (16 atoms, 98 k-points, bands at 60 k-points): 18 s on 16 vCPUs (AMD EPYC).", "r²SCAN+rVV10 single point with density of states (16 atoms, 50 k-points, 400-point k-mesh for the density of states): 15 s on 16 vCPUs (AMD EPYC).", "r²SCAN+rVV10+SOC single point with density of states (16 atoms, 50 k-points, 400-point k-mesh for the density of states): 44 s on 16 vCPUs (AMD EPYC).", "Together these used 41 vCPU-minutes."]}}